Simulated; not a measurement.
{"film": "amorphous In–Ga–Zn oxide (In:Ga:Zn = 10:1:1)", "defect": "a proton", "series": "Protons in whole cells of amorphous In–Ga–Zn oxides, from film to film", "method": "Plane-wave PAW DFT in our DFT code, at the one k-point (¼, ¼, ¼) and at the film's own fixed lattice. r²SCAN found the structures, with the middle of a smooth cutoff at 330 eV in the searches and then at 540 eV. HSE06, DD-PBE0 and HISS are single points at those structures, at 510 eV. DD-PBE0 has 1/ε∞ = 0.25 of exact exchange, by the film's calculated ε∞, and HISS is a double range-separated hybrid. An even number of electrons was relaxed without spin, and then tested for a lower magnetic state in r²SCAN, but not in the hybrids. \"HSE06, relaxed\" has each structure converged again in HSE06. The search alone was at the k-point (½, ½, ½). A site is named by the metals about its O in the perfect film. The proton was relaxed from three starts on every O, and from more on the lower ones, with no anneal of the film. The hydride was relaxed in holes throughout the cell, and again about the lowest. A minimum or a hop wasn't kept if its atoms that move over 0.5 Å are 20 or more, and form a chain across the cell, and so join their own images. A glass can relax for good when it's disturbed. So at low or limiting minima the defect was undone and the film relaxed, and any gain of over 0.05 eV was added back there, and at each minimum that is nearer to that film than to the first. That test can miss a gain, so a low site may still owe some of its depth to one. It can also find a gain that a form hadn't taken, which puts that form too high. At −1, H was also searched throughout the cell as a hydroxyl beside two electrons that metals trap, mostly by drawing two metals together as the O between them made way. That search was at (¼, ¼, ¼), and passed over any form whose undoing left the glass itself lower. Each such form has its own correction for images. It had no hops, so how fast it arises is unknown. The table's energies are r²SCAN single points at 540 eV on the search's structures. An O's lowest minimum may also be one that the search for hops came upon, and the low sites were searched hardest. The cell's lowest were relaxed again at 540 eV. A linear fit of ours, of the hybrids' energies to interatomic distances, then picked any further minima of charge +1 that a hybrid might put under the lowest, and up to three of those were converged too. One was passed over if it lay in another relaxed film, or if its own or a neighbour's undoing showed a gain in r²SCAN, or by that fit one of over half its depth in a hybrid. No value is the fit's. A formation energy has the Fermi level at the same method's conduction edge, with the atoms at rest, counts O from ½O₂ and H from ½H₂, and has Kumagai and Oba's correction for a charge's images, as the mean over the cell's converged structures at that charge. The level is the Fermi level at which the lowest forms that were found at the two charges tie, wherever they lie in the cell. It's counted from that edge, so one in the gap is negative. Lengths, charges and harmonic wavenumbers are r²SCAN's. In, Ga and Zn count as bonded to O within 2.65, 2.35 and 2.5 Å, and to H within 2.45, 2.2 and 2.25. A bond to O is broken or made if it passes that by 0.15 Å on both sides.", "film's_making": "The film is modelled by 7 cubic, periodic and stoichiometric cells of 177 atoms, with no surface and no hydrogen of their own. A learned potential cooled each from a melt, at 30 K/ps from 1,900 to 700 K, at no pressure. Most compositions were cooled more slowly, but those like this one then tend to crystallise. 1 more of this film's cells was dropped for beginning to crystallise. r²SCAN relaxed the cells to zero pressure, though a cube keeps a shear stress of about 1 GPa, and aged them: it put a vacancy (neutral, and +2) or a proton at each O, or a hydride beside each metal atom, relaxed, undid that and relaxed again, and kept any form that was over 0.04 eV lower with no O–O or metal–metal bond. A wider search can still find lower ones. A sputtered or ALD film isn't made so, and its structure may differ.", "known_errors": "In six cells of different compositions, r²SCAN's search for the proton went on with more starts at every O and about 70% more hops, which lowered the lowest site in one, by 0.06 eV. An anneal by a learned potential, of 32 ps at up to 900 K, then led to a deeper site in two, by 0.12 and 0.18 eV (9 and 15% of the long-range barrier), or in all six, by up to 0.5, if changes that span the cell count. None of those cells was of lowered density. Some of a site's depth in a hybrid may be a gain of the film's that r²SCAN lacks. The remaining tests were of defects at single sites in such films. Forms in five compositions were relaxed again in cells eight times as large, in r²SCAN at the lower cutoff and with no new search. Some bare vacancies then gave their electrons to the band, and fell by 0.4 to 1.5 eV (30% of r²SCAN's gap or more), so the small cell can hold forms that a film wouldn't. They were all three neutral ones whose filled level lay within 0.3 eV of the conduction edge, three of 13 from there to 0.7, and seven of nine at +1 within 0.6, but none of 13 deeper forms. With electrons kept at the defect, 39 levels moved by 0.05 eV (root mean square; 4% of that gap), and 81 formation energies by 0.06, but 20 others, in which more than five atoms move over 0.5 Å, by 0.18 (15%). At the same structures, 16 r²SCAN levels differed in VASP by 0.04 eV, and 40 formation energies by 0.07 (root mean squares; 3 and 5% of the gap). From each method's conduction edge, 29 levels lay on average 0.57 eV higher in r²SCAN than in the RPA with G₀W₀'s edge, and 0.40 higher in HSE06 (19 and 14% of G₀W₀'s gap). DD-PBE0's and HISS's differed from the RPA's by 2 and 5% of it (root mean squares), though their gaps are 17% wider. Those tests were made before the hydroxyl was searched at −1. With about twice the starts its energy stayed within 0.05 eV at 17 of 24 sites, fell at six, by up to 0.3 eV (about 25% of r²SCAN's gap), and rose at one, by 0.4. A site then also starts from the whole cell's other minima, which lowered about one in eight, by a median of 0.3 eV and up to 1.2. Others may be missed by as much. In cells eight times as large, 20 forms with two electrons trapped beside one H were relaxed again too. Five of the nine whose filled level lay over r²SCAN's conduction edge or within 0.3 eV of it gave them to the band, but none of 11 deeper ones. With their electrons kept, their levels moved by 0.05 eV (root mean square; 3% of r²SCAN's gap). With the hydroxyl, 13 r²SCAN levels differed in VASP by 0.02 eV (2% of the gap), and 11 lay on average 0.57 eV over the RPA's, HSE06's 0.36 over, DD-PBE0's 0.04 under and HISS's 0.06 over (19, 12, 1 and 2% of G₀W₀'s gap). The correction for images puts its whole charge at the H, which by a model of two point charges lowers its level by about 0.02 eV.", "lab_check": "We found no measured thermodynamic level or formation energy of this defect in an amorphous film, so those and their trends with composition are unchecked. r²SCAN and HSE06 make H a shallow donor in crystalline ZnO, In₂O₃ and β-Ga₂O₃, as H or muonium is observed to be, while DD-PBE0 and HISS put its (+1/−1) level 0.3 eV under β-Ga₂O₃'s conduction edge. In dense amorphous InGaZnO₄ each method makes the lowest H⁺ stabler than the lowest H⁻ up to the conduction edge, in all eight cells, and in HSE06 no neutral atom was stable at any of 58 sites, as measured carriers and muons imply. A hydroxyl beside two trapped electrons, which was searched after that check, is stabler than the cell's lowest H⁺ at the edge in one of them in DD-PBE0 and HISS, and in none in r²SCAN or HSE06. With no bar set, H⁻'s filled level there (at the 50 or so sites where it stood out from the valence band) was on average 27% shallower in HSE06 than a measured state that grows with H but may be OH's, and 3 to 6% deeper in HISS and DD-PBE0. Five of hydrogen's harmonic wavenumbers in crystalline ZnO and In₂O₃ were 5.3% from measured ones in r²SCAN (root mean square, with the stretches' anharmonicity taken out), which just misses our bar of 5%. HSE06's gap of amorphous InGaZnO₄ is 21% under measured ones, and DD-PBE0's and HISS's are 8 to 9% over.", "cell": {"name": "cell 5", "atoms": "In60 Ga6 Zn6 O105", "side_Å": 13.35, "film's_density_g/cm³": 6.57, "defects_per_cm³": "4e+20"}, "table_in_r²SCAN": {"columns": "the O and its metals; and at its lowest minimum, H's distances to that O and to the next in Å, the furthest move of an atom of the film in Å, and the energy. Energies are in eV, over the table's lowest.", "rows": ["72 In4 1.010 1.58 0.7 1.34", "73 In4 0.996 1.79 1.0 0.55", "74 In3 0.971 2.15 0.4 0.93", "75 In3Ga 0.995 1.69 0.5 1.54", "76 In4 0.998 1.74 0.7 1.27", "77 In3 0.969 2.59 0.6 0.36", "78 In2GaZn 0.990 1.85 0.6 0.64", "79 In3 0.976 2.23 0.5 0.26", "80 In3 0.990 1.75 1.1 0.32", "81 In3Zn 1.002 1.65 0.8 0.53", "82 In4 1.032 1.54 0.6 1.02", "83 In3 0.968 2.43 0.2 0.60", "84 In3 0.975 2.25 0.5 0.25", "85 In3Zn 0.993 1.85 1.0 0.57", "86 In3Zn 0.982 2.02 0.3 1.08", "87 InZn3 0.969 2.59 1.2 0.57", "88 In4 1.028 1.59 0.5 0.87", "89 In4 0.971 2.15 0.5 0.55", "90 In2Ga 0.977 1.98 1.1 0.18", "91 In3 0.974 2.14 0.5 0.67", "92 In4 1.021 1.56 0.8 1.35", "93 In3Zn 0.984 1.93 0.9 0.52", "94 In3 1.017 1.66 0.4 0.73", "95 In3Ga 1.033 1.52 0.8 1.48", "96 In2Ga 0.981 2.14 0.3 1.46", "97 In2Ga 0.987 2.06 0.7 0.82", "98 In4 0.984 2.17 0.6 1.49", "99 In2Ga 0.972 2.30 0.6 0.96", "100 In3Zn 0.982 2.01 0.8 0.63", "101 In2Ga 0.983 2.50 0.5 1.25", "102 In3Zn 0.984 1.97 1.1 0.92", "103 In3 0.968 2.47 0.2 1.37", "104 In2Ga 0.994 1.93 0.3 1.15", "105 In4 1.024 1.63 1.4 0.71", "106 In2Zn 1.010 1.69 0.7 0.48", "107 In4 1.007 1.60 0.9 0.41", "108 In2Zn 0.997 1.51 1.2 0.00", "110 In4 0.973 2.12 0.6 0.91", "111 In3Zn 0.976 2.06 0.4 0.75", "112 In2Zn 0.975 2.19 0.5 0.43", "113 In4 1.016 1.50 0.9 0.66", "114 In3 0.981 1.87 0.5 0.41", "115 In3Ga 0.974 2.40 0.5 1.09", "116 InGaZn 0.991 1.81 0.5 0.92", "117 In3 1.045 1.42 0.2 0.23", "118 In4 1.003 1.65 0.6 0.88", "119 In4 0.997 1.66 0.8 0.55", "120 In4 0.998 1.78 0.5 1.31", "121 In3 0.973 2.19 0.5 0.80", "122 In4 1.026 1.58 0.7 0.72", "123 In3 0.977 2.29 0.2 1.13", "124 In4 1.016 1.54 0.6 1.28", "125 In4 0.976 1.97 0.5 0.49", "126 In2Ga 1.001 1.66 0.5 0.58", "127 In4 0.973 2.50 0.5 0.77", "128 In4 0.983 2.02 0.5 1.38", "129 In3Zn 0.991 1.64 1.1 0.70", "130 In3Ga 0.990 1.83 0.8 0.92", "132 In3Ga 1.004 1.76 0.8 0.89", "133 In3Ga 0.995 1.83 0.6 0.44", "134 In4 0.998 1.77 1.1 0.56", "135 In2Ga 1.005 1.67 0.5 0.76", "136 In3Zn 1.062 1.41 0.5 0.69", "137 In3 0.985 1.89 0.4 0.77", "138 In2Ga 1.025 1.54 0.6 0.90", "139 In3 0.981 2.16 0.6 0.73", "140 In2GaZn 0.984 1.92 0.3 1.95", "141 In3 1.001 1.59 0.8 0.36", "142 In3 0.978 2.07 0.2 0.49", "143 In3Zn 1.002 1.67 0.5 0.29", "144 In3Zn 0.979 2.04 0.7 0.50", "145 In3Zn 1.011 1.58 0.6 1.39", "146 In4 0.982 2.03 1.1 0.68", "147 In4 0.980 1.98 0.9 0.44", "148 In4 1.012 1.59 0.3 1.33", "149 In4 1.030 1.60 0.5 1.29", "150 In3 0.997 1.70 0.4 0.36", "151 In3 0.980 1.80 0.5 0.16", "152 In3Zn 0.975 2.35 1.7 0.77", "153 In4 0.978 1.96 0.7 0.11", "154 In4 0.989 1.78 0.7 1.51", "155 In3 1.055 1.47 0.5 0.79", "156 In4 0.998 1.70 0.9 1.64", "157 In2Zn2 0.993 1.82 0.9 0.43", "158 In3 0.970 2.59 0.4 1.03", "159 In5 1.028 1.60 0.6 0.99", "160 In3Ga 0.975 2.32 0.7 1.58", "161 In4 0.986 1.98 1.2 1.26", "162 In4 0.989 1.84 0.7 0.81", "163 In2Ga 1.065 1.44 0.8 0.80", "164 In3 0.987 1.77 0.5 0.54", "165 In4 0.990 1.82 0.5 1.16", "166 In3Ga 1.027 1.63 0.7 1.06", "167 In3Zn 0.978 2.09 0.9 0.74", "168 In3Ga 1.033 1.53 0.9 0.92", "169 In2Ga 0.973 2.06 0.8 0.82", "170 In3Zn 0.991 1.94 0.7 0.62", "171 In4 0.983 1.90 1.6 0.35", "172 In2GaZn 0.976 2.04 0.3 1.67", "173 In4 1.007 1.62 1.2 1.09", "174 In3 0.978 1.80 0.6 1.01", "175 In4 0.989 1.82 0.5 0.99", "176 In2Ga 0.977 2.33 0.4 1.19"], "mean_eV": 0.83, "standard_deviation_eV": 0.4, "mean_by_metals_eV": {"In2Zn": "0.31 at 3 sites", "In3": "0.62 at 23 sites", "In3Zn": "0.71 at 15 sites", "In2Ga": "0.91 at 12 sites", "In4": "0.93 at 34 sites", "In3Ga": "1.10 at 9 sites", "In2GaZn": "1.42 at 3 sites"}}, "O_on_which_no_minimum_was_kept": {"In4": 1, "In3": 1}, "cell's_gap_eV": {"r²SCAN": 0.99, "HSE06": 2.01, "DD-PBE0": 2.7, "HISS": 2.91, "HSE06, relaxed": 2.12}, "lowest_at_charge_+1": [{"site": "O 108 (In2Zn)", "its_metals_in_the_perfect_film_(and_how_many_O_each_has)": "Zn at 1.90 Å (5 O), In at 2.13 Å (5 O), In at 2.14 Å (6 O)", "hydrogen_is": "a hydroxyl", "hydrogen": [{"nearest_O_Å": 0.997, "next_O_Å": 1.51, "between_those_O_Å": 2.46, "nearest_O's_metals": "Zn at 1.93 Å (5 O), In at 2.08 Å (6 O)", "Bader_charge_e": 0.64}], "H's_wavenumbers_cm⁻¹": [3004, 1163, 903], "film's_change": {"furthest_move": "O by 1.20 Å", "move_over_0.5_Å": "3 O and 1 In", "bonds_broken": "3 In–O", "bonds_made": "2 In–O"}, "atoms_within_3.5_Å_xyz": "H 0.00 0.00 0.00; O -0.06 -0.22 -0.97; O 0.55 0.04 1.40; In 1.88 1.63 0.69; In -1.88 -1.12 -1.41; Zn 0.07 0.86 -2.58; In 1.47 -1.72 1.57; O -2.48 -1.49 0.65; O 3.00 -0.03 0.07; O 0.58 2.93 -0.40; O -1.62 1.85 1.77; In -0.17 0.84 3.14; In 2.70 -1.17 -1.60; O 2.11 -2.69 -0.15; In -3.09 0.35 1.56", "formation_energy_eV": {"r²SCAN": -1.7, "HSE06": -1.78, "DD-PBE0": -1.48, "HISS": -1.6, "HSE06, relaxed": -1.74}}, {"site": "O 108 (In2Zn)", "its_metals_in_the_perfect_film_(and_how_many_O_each_has)": "Zn at 1.90 Å (5 O), In at 2.13 Å (5 O), In at 2.14 Å (6 O)", "hydrogen_is": "a hydroxyl", "hydrogen": [{"nearest_O_Å": 0.997, "next_O_Å": 1.51, "between_those_O_Å": 2.5, "nearest_O's_metals": "Zn at 1.92 Å (5 O), In at 2.06 Å (6 O)", "Bader_charge_e": 0.64}], "H's_wavenumbers_cm⁻¹": [2974, 1173, 878], "film's_change": {"furthest_move": "O by 1.22 Å", "move_over_0.5_Å": "4 O and 1 In", "bonds_broken": "3 In–O", "bonds_made": "2 In–O"}, "atoms_within_3.5_Å_xyz": "H 0.00 0.00 0.00; O -0.46 0.22 -0.86; O 0.77 -0.17 1.29; In 2.07 1.48 0.59; In -1.78 -1.23 -1.47; Zn 0.19 0.74 -2.59; O -1.44 1.67 1.73; O -2.40 -1.70 0.58; In 1.55 -1.97 1.66; O 0.80 2.88 -0.41; In 0.02 0.65 3.04; In -2.90 0.18 1.49; O 3.27 -0.08 -0.06", "formation_energy_eV": {"r²SCAN": -1.68, "HSE06": -1.72, "DD-PBE0": -1.42, "HISS": -1.5, "HSE06, relaxed": -1.71}}], "lowest_H⁻_at_charge_−1,_from_180_starts": [{"hydrogen_is": "H on metal", "hydrogen": [{"nearest_O_Å": 2.736, "its_metals": "In at 1.81 Å (5 O), In at 2.02 Å (5 O)", "Bader_charge_e": -0.42}], "H's_wavenumbers_cm⁻¹": [1491, 979, 630], "film's_change": {"furthest_move": "O by 1.90 Å", "move_over_0.5_Å": "2 O and 1 In", "bonds_broken": "3 In–O", "bonds_made": "2 In–O"}, "atoms_within_3.5_Å_xyz": "H 0.00 0.00 0.00; In 0.61 -1.03 1.35; In 0.75 1.85 0.31; O 2.10 -1.74 -0.20; O -0.92 2.16 1.45; O 1.83 0.97 2.11; O -0.43 -2.84 0.86; O -0.51 2.71 -1.22; O 2.46 1.59 -0.84; O -1.07 -0.35 2.87; In 2.65 -0.29 -1.74; O 1.07 0.34 -2.99; In -2.50 0.97 2.15; O 0.15 -2.46 -2.44", "formation_energy_eV": {"r²SCAN": 1.17, "HSE06": 1.02, "DD-PBE0": 0.7, "HISS": 0.5, "HSE06, relaxed": 0.98}}, {"hydrogen_is": "H on metal", "hydrogen": [{"nearest_O_Å": 2.603, "its_metals": "In at 1.85 Å (4 O), In at 2.00 Å (5 O)", "Bader_charge_e": -0.45}], "H's_wavenumbers_cm⁻¹": [1499, 768, 638], "film's_change": {"furthest_move": "In by 0.88 Å", "move_over_0.5_Å": "1 In", "bonds_broken": "1 In–O", "bonds_made": "1 In–O"}, "atoms_within_3.5_Å_xyz": "H 0.00 0.00 0.00; In 1.19 -0.60 -1.29; In -0.48 1.09 1.60; O -1.64 2.02 -0.07; O 1.48 -0.05 2.20; O 1.63 -2.26 -0.07; O 0.45 0.79 -2.64; O -1.88 -1.21 -1.74; O 0.94 2.58 0.97; Ga 1.91 -1.77 1.63; O 3.02 0.38 -0.65; O -1.30 -0.33 2.90; In -3.01 0.41 -0.99; O -2.06 -2.39 0.69; In 2.65 1.60 1.01; In -0.63 2.65 -1.93", "formation_energy_eV": {"r²SCAN": 1.25, "HSE06": 1.19, "DD-PBE0": 0.88, "HISS": 0.83, "HSE06, relaxed": 1.1}}], "level_(+1/−1)_with_H⁻_alone_at_−1,_from_the_conduction_edge_eV": {"r²SCAN": 1.44, "HSE06": 1.4, "DD-PBE0": 1.09, "HISS": 1.05, "HSE06, relaxed": 1.36}, "methods_agree_on_its_sign": true, "lowest_hydroxyls_beside_two_trapped_electrons_at_charge_−1,_from_380_starts": [{"hydrogen_is": "a hydroxyl", "hydrogen": [{"nearest_O_Å": 0.986, "next_O_Å": 1.72, "between_those_O_Å": 2.66, "nearest_O's_metals": "In at 2.17 Å (6 O), In at 2.27 Å (5 O), Zn at 2.34 Å (5 O)", "Bader_charge_e": 0.6}], "trapped_electrons": {"of_the_highest_filled_level": "In with 4 O has 19% (and gains 0.57 e), In with 5 O has 17% (and gains 0.50 e)", "closest_of_those_metals": "In–In at 2.74 Å, against 3.25 in the perfect film"}, "H's_wavenumbers_cm⁻¹": [3240, 1006, 956], "film's_change": {"furthest_move": "O by 2.92 Å", "move_over_0.5_Å": "3 O, 1 Zn and 1 In", "bonds_broken": "3 In–O and 3 Zn–O", "bonds_made": "5 In–O and 1 Zn–O"}, "atoms_within_3.5_Å_xyz": "H 0.00 0.00 0.00; O -0.77 -0.54 0.30; O 1.55 0.33 -0.67; Ga 2.14 -0.75 0.83; In 1.06 -1.37 -1.88; O 1.16 -0.36 2.36; In -0.94 -0.66 2.46; In -2.59 0.81 0.24; O 1.85 -2.38 0.00; O -2.53 -0.68 -1.59; O -1.78 1.34 2.23; In 1.60 2.54 -1.01; Zn -2.45 -2.12 -0.10; O 1.16 2.96 1.04; Zn -1.31 0.78 -3.06; O -0.37 -0.89 -3.34", "formation_energy_eV": {"r²SCAN": 0.5, "HSE06": 0.3, "DD-PBE0": -0.01, "HISS": -0.03, "HSE06, relaxed": 0.26}, "notes": ["It came from the search at a single site, whose runs are in that one's record.", "The film doesn't go back once this form is undone, but in r²SCAN stays 1.51 eV over where it began, which could hide a gain of its own."]}, {"hydrogen_is": "a hydroxyl", "hydrogen": [{"nearest_O_Å": 1.017, "next_O_Å": 1.53, "between_those_O_Å": 2.55, "nearest_O's_metals": "In at 2.08 Å (3 O), In at 2.21 Å (6 O), In at 2.43 Å (5 O)", "Bader_charge_e": 0.63}], "trapped_electrons": {"of_the_highest_filled_level": "In with 3 O has 25% (and gains 0.79 e)"}, "H's_wavenumbers_cm⁻¹": [2659, 1172, 1051], "film's_change": {"furthest_move": "O by 2.14 Å", "move_over_0.5_Å": "2 O, 1 Zn and 1 In", "bonds_broken": "4 In–O and 1 Zn–O", "bonds_made": "3 In–O"}, "atoms_within_3.5_Å_xyz": "H 0.00 0.00 0.00; O 0.00 -0.38 0.94; O 0.01 0.72 -1.36; In 1.58 2.03 -0.42; In -1.76 -0.45 -1.91; In 1.70 -1.50 1.40; In -0.21 1.18 2.48; O -2.67 -1.13 0.09; O 2.93 0.45 -0.57; O -1.67 2.24 1.16; O 1.33 2.29 1.60; In -1.66 -1.93 1.82; O 2.09 -2.28 -0.61; O -2.03 -0.12 2.75; In -3.19 0.76 1.07; O -0.67 -2.34 -2.49; Zn 0.29 1.25 -3.25", "formation_energy_eV": {"r²SCAN": 0.56, "HSE06": 0.38, "DD-PBE0": 0.08, "HISS": 0.17, "HSE06, relaxed": 0.34}, "notes": ["Here, in r²SCAN, the highest filled level lies over the conduction edge or within 0.3 eV of it, so in a larger cell the band may take its electrons."]}, {"hydrogen_is": "a hydroxyl", "hydrogen": [{"nearest_O_Å": 1.003, "next_O_Å": 1.63, "between_those_O_Å": 2.56, "nearest_O's_metals": "Ga at 2.04 Å (5 O), In at 2.24 Å (6 O), In at 2.26 Å (4 O)", "Bader_charge_e": 0.63}], "trapped_electrons": {"of_the_highest_filled_level": "In with 4 O has 14% (and gains 0.51 e), In with 4 O has 14% (and gains 0.56 e)", "closest_of_those_metals": "In–In at 2.89 Å, against 3.77 in the perfect film"}, "H's_wavenumbers_cm⁻¹": [2992, 1049, 939], "film's_change": {"furthest_move": "O by 2.26 Å", "move_over_0.5_Å": "3 O and 2 In", "bonds_broken": "4 In–O and 1 Ga–O", "bonds_made": "3 In–O and 1 Ga–O"}, "atoms_within_3.5_Å_xyz": "H 0.00 0.00 0.00; O 0.99 -0.02 0.19; O -1.47 0.67 0.23; In 0.94 1.89 1.34; Ga 2.22 0.58 -1.32; O -0.95 -1.79 -1.82; O -1.57 -1.79 1.46; In -2.60 -1.18 -0.33; O -0.39 1.40 -2.49; In -1.90 0.13 2.25; In 2.27 -1.78 0.82; O 1.85 2.29 -0.58; In -2.20 1.60 -1.53; O 1.73 -0.45 -2.79; O -0.07 1.17 3.13; Ga -0.22 -2.96 1.56; O 1.02 -1.79 2.66; In -0.27 -0.50 -3.45", "formation_energy_eV": {"r²SCAN": 0.77, "HSE06": 0.63, "DD-PBE0": 0.32, "HISS": 0.41, "HSE06, relaxed": 0.58}}, {"hydrogen_is": "a hydroxyl", "hydrogen": [{"nearest_O_Å": 0.968, "next_O_Å": 2.17, "between_those_O_Å": 2.7, "nearest_O's_metals": "Zn at 2.17 Å (4 O), In at 2.25 Å (5 O), In at 2.47 Å (6 O)", "Bader_charge_e": 0.56}], "trapped_electrons": {"of_the_highest_filled_level": "In with 4 O has 20% (and gains 0.59 e), In with 5 O has 14% (and gains 0.41 e)", "closest_of_those_metals": "In–In at 2.80 Å, against 3.25 in the perfect film"}, "H's_wavenumbers_cm⁻¹": [3686, 844, 764], "film's_change": {"furthest_move": "O by 2.08 Å", "move_over_0.5_Å": "2 O and 1 In", "bonds_broken": "2 In–O and 1 Zn–O", "bonds_made": "2 In–O"}, "atoms_within_3.5_Å_xyz": "H 0.00 0.00 0.00; O -0.64 -0.60 -0.41; O 2.03 -0.35 -0.66; O 0.95 -0.71 2.18; O 0.51 2.37 0.70; In 1.62 1.81 -0.95; In -2.64 -0.06 0.48; Zn -1.18 0.03 -2.42; Ga 2.17 -1.36 0.93; In 0.98 -2.05 -1.56; O 0.11 1.44 -2.66; O -1.85 0.61 2.47; In -0.90 -1.31 2.80; In -0.59 2.27 2.46; O -2.75 -1.80 -1.11", "formation_energy_eV": {"r²SCAN": 0.85, "HSE06": 0.71, "DD-PBE0": 0.41, "HISS": 0.46, "HSE06, relaxed": 0.66}, "notes": ["Here, in r²SCAN, the highest filled level lies over the conduction edge or within 0.3 eV of it, so in a larger cell the band may take its electrons."]}], "that_level_with_the_lower_of_H⁻_and_a_hydroxyl_beside_two_trapped_electrons_eV": {"r²SCAN": 1.1, "HSE06": 1.04, "DD-PBE0": 0.73, "HISS": 0.78, "HSE06, relaxed": 1.0}, "methods_agree_on_that_one's_sign": true, "notes": ["The defect was undone at 75 minima of charge +1, and the film gained under 0.05 eV at each."], "run_times": ["rough r²SCAN relaxations of a search, in our DFT code, 184 runs (177 to 178 atoms): 86 to 2,657 s each on 4 vCPUs (AMD EPYC, Intel Xeon).", "r²SCAN single points at the search's sites, with the search for lower states, in our DFT code, 5 runs (178 atoms): 34 to 120 s each on one H200.", "r²SCAN relaxation and single point, in our DFT code, 12 runs (177 to 178 atoms): 12 to 19 s each on one H200.", "single points in HSE06, DD-PBE0, HISS, with the search for lower states, in our DFT code, 20 runs (177 to 178 atoms): 39 to 49 s each on one H200.", "HSE06 relaxation and single point, in our DFT code, 12 runs (177 to 178 atoms): 21 to 32 s each on one H200.", "rough r²SCAN relaxations of a search, in our DFT code (177 atoms): 34 s on 8 vCPUs (AMD EPYC).", "single points in r²SCAN, HSE06, DD-PBE0, HISS, with the search for lower states, in our DFT code (177 atoms): 136 s on one H200.", "single points in HSE06, with the search for lower states, in our DFT code (177 atoms): 42 s on one H200.", "the whole cell's rough r²SCAN force constants, by finite differences, in our DFT code, 14 runs (178 atoms): 135 to 156 s each on one H200.", "r²SCAN saddle search and single point, in our DFT code, 8 runs (178 atoms): 14 to 20 s each on one H200.", "HSE06 saddle search and single point, in our DFT code, 8 runs (178 atoms): 30 to 48 s each on one H200.", "the molecule H₂ in each method, in our DFT code (2 atoms): 65 s on one H200.", "r²SCAN saddle search and single point, in our DFT code, 7 runs (178 atoms): 282 to 574 s each on 8 vCPUs (AMD EPYC, Intel Xeon).", "single points in HSE06, DD-PBE0, HISS, with the search for lower states, in our DFT code, 10 runs (178 atoms): 41 to 67 s each on one H100.", "HSE06 saddle search and single point, in our DFT code, 7 runs (178 atoms): 34 to 43 s each on one H100.", "the whole cell's rough r²SCAN force constants, by finite differences, in our DFT code, 7 runs (178 atoms): 159 to 258 s each on one H100.", "r²SCAN force constants by finite differences, in our DFT code, 8 runs (178 atoms): 10 to 16 s each on one H200.", "r²SCAN relaxation and single point, in our DFT code, 5 runs (177 to 178 atoms): 188 to 571 s each on 8 vCPUs (AMD EPYC, Intel Xeon).", "HSE06 relaxation and single point, in our DFT code, 3 runs (178 atoms): 32 to 35 s each on one H100.", "r²SCAN force constants by finite differences, in our DFT code, 3 runs (178 atoms): 403 to 843 s each on 8 vCPUs (AMD EPYC, Intel Xeon)."]}